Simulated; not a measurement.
{"title": "A matched pair for the selective deposition of SiGe or Ge: GeCl₄, with no inhibitor, on Cl-terminated Si and on SiO₂", "precursor": "GeCl₄ [germanium tetrachloride]", "series": ["Selective deposition: GeCl₄ [germanium tetrachloride], with no inhibitor, on two surfaces. The first is each member in turn, and the second is amorphous SiO₂ with 4.1 OH per nm²", "Selective deposition: each precursor, with no inhibitor, on two surfaces. The first is Si(100)-(2×1), with one Cl on each dimer atom, and the second is amorphous SiO₂ with 4.1 OH per nm²"], "method": "Plane-wave PAW DFT, on periodic slabs. Learned potentials quenched any glass and proposed the poses and paths, and r²SCAN+rVV10 refined the lowest, so it gives the structures, bond lengths and charges. The other functionals' energies are single points on those structures, with hybrids only where the slab has a gap. A lower pose or path may exist, and only a few sorts of first reaction were searched.", "known_errors": "Such calculations failed our test of whether they predict a measured selectivity. A kinetic rule, which we fixed beforehand, turned their energies into a call of growth on one surface, on the other, or with no selectivity. It was right for 22 of 50 published cases (44%), where always saying “no selectivity” is right for 25. Of the 25 selective cases it got 6 and had 3 backwards, and it called 9 of the other 25 selective. Where all the functionals agreed it was right for 19 of 38. On 24 further cases it got 11, as does that same guess. This tests the slabs, the energies and that rule together, and says nothing of any one energy's accuracy. The simpler comparisons of rates that are given here weren't tested themselves, and neither they nor the methods' agreement should be read as a forecast of whether or where a film grows. Each surface is one small, ideal patch, which is taken to stay as it is. A rate is that of the most reactive site that was found, however scarce, so a face with few such sites can seem as reactive as one with many. Steps, grain boundaries, dirt, later reactions, the precursor's decomposition in the gas and the growth of nuclei are left out, so a ratio of first steps' rates isn't a film's selectivity. This method's transition states missed our check against measurements: r²SCAN+rVV10 put 18 of 19, mostly of small molecules on silicon and metals, lower against the gas than experiments do, and was off by 0.38 eV on average (76% of their mean size, or 3.7 decades in a rate at 250 °C), and rev-vdW-DF2 by 0.30 eV (59%). A second check judged r²SCAN+rVV10's mean errors by pass marks that we fixed beforehand. Its measurements are mostly of small molecules, and its desorptions mostly of weakly bound ones, near 200 K. The 55 free-energy barriers to desorption from metals were 22% off, mostly too high, which passes, but is no better than guessing one value for all (rev-vdW-DF2 was 30% off, mostly too low, and misses). Without Au and Ag r²SCAN+rVV10's error is 32%, which would miss. The 31 on bare oxides and graphite were 18% off, which passes (rev-vdW-DF2 was 29% off, and misses). The 20 prefactors of desorption were 1.5 decades off, mostly too high, which only just passes, but is no better than guessing one value for all. The 16 free-energy barriers to a first reaction on metals were 26% off, mostly too low, which misses (rev-vdW-DF2 was 26% off, mostly too low, and misses). The 14 free-energy barriers to a layer's decomposition on metals were 51% off, mostly too high, which misses, and is no better than guessing one value for all (rev-vdW-DF2 was 50% off, and misses). The worst was four times too high, in a perfect layer that left its fragments no free site, and 3 more layers gave no value. The 10 chances that a precursor reacts at a collision were 4.2 decades off, too high in 8, which misses, and is no better than guessing one value for all (rev-vdW-DF2 was 4.0 decades off, too high in 8, and misses). About half of those references are our estimates from the dose that saturates a face, whereas the calculation is for its best site. The 12 chances that H₂ or CH₄ reacts at a collision with a metal were 1.6 decades off, too high in 12, which passes (rev-vdW-DF2 was 1.0 decades off, too high in 10, and passes). The 43 full layers' densities were 27% off, which misses. On metals the outcome was right for 42 of 43 molecules that react on heating, and 18 of 27 that leave whole, which misses. Another 5 of its slowest cases hadn't ended. No rate was checked for a precursor of Mo, Ru or Hf, on a native oxide, or for any precursor on a layer. The SiO₂ slab isn't in its lowest form. The values here count from the slab as it was prepared, unless they say otherwise.", "definitions": "Energies are electronic ones, in eV, with no zero-point term. A binding energy, a top and a reaction energy count from the surface and the molecule apart, and are negative where they lie lower. A reaction's top is its highest saddle, or what stands in for one, and its products may lie higher still. Its barrier is that top above the whole molecule's bound state, as it's given. No barrier was searched between that state and the gas or a path's start, so the desorption barrier is taken as the binding's size. A reaction's values are those of the site where its path was followed, and its product may lie lower at another. A table of the fastest reaction's rates takes each method's own fastest at each temperature. A star marks what is bound to the surface, and ·H a molecule or ligand that has taken up a hydrogen.", "rates": {"about": "Rates are by transition-state theory, from each named method's energies on r²SCAN+rVV10's structures, with a value for each temperature. The spread is the range of the methods' logarithms. rev-vdW-DF2 and optB88-vdW are close kin, so their agreement shows little. Gases are ideal, with their translation, rigid rotation, symmetry number and spin. Calculated vibrations are r²SCAN+rVV10's harmonic ones, of the whole molecule and of the surface's light atoms that it engages. A small imaginary one counts as real, and any under 50 cm⁻¹ is raised to that. Every site is taken to cover 0.2 nm², to match the calculated one, to ignore its neighbours and to trap each molecule that strikes it while it's empty. Desorption follows from that by detailed balance. “At once” marks a constant over kT/h, about 10¹³ s⁻¹, where this theory fails and no spread is given. A reaction's rate is how fast an unreacted site is converted for good, if that were its only reaction. A product can fall back until its by-product leaves, or until a further step uses it up, which is assumed to take a second. Only the time that a site spends unreacted is counted, so a rate can exceed that step's. The rate includes the wait for a molecule, so it can't exceed the collisions, and methods that all reach that limit may still differ on the barrier. Tunnelling, other conformers and a weakly bound molecule's free gliding are left out, so the spread isn't the whole error. These are single steps on an ideal face, and not rates of growth.", "celsius": [400, 500, 600], "pressures_Pa": {"precursor": 10}}, "surfaces": {"Cl-terminated Si": {"is": "Si(100)-(2×1), with one Cl on each dimer atom", "slab's_band_edges_from_the_vacuum_eV": {"r²SCAN+rVV10": {"highest_filled": -6.22, "lowest_empty": -4.71}, "HSE06-D3(BJ)": {"highest_filled": -6.55, "lowest_empty": -4.6}}}, "SiO₂": {"is": "amorphous SiO₂ with 4.1 OH per nm²", "note": "This is one patch of 1.5 nm² of one glass, whose sites differ from each other and from other patches'. It has strained small rings, and hollows about 5 Å deep.", "its_form_here": "These are the values of another form of the surface, 0.02 eV below the prepared one in r²SCAN+rVV10, to which it relaxed once a molecule was taken off.", "slab's_band_edges_from_the_vacuum_eV": {"r²SCAN+rVV10": {"highest_filled": -7.93, "lowest_empty": -1.73}, "HSE06-D3(BJ)": {"highest_filled": -8.87, "lowest_empty": -1.55}}}}, "precursor_on_the_clean_surfaces": {"Cl-terminated Si": {"cell": "1.18 nm², 80 atoms before the gas, 2×2 k-points and 510 eV", "whole_molecule": {"held_by": "no bond or hydrogen bond, going by distances", "shortest_distances_Å": {"its Cl to the face's Cl": 3.55}, "binding_energy_eV": {"r²SCAN+rVV10": -0.3, "rev-vdW-DF2": -0.27, "optB88-vdW": -0.4, "HSE06-D3(BJ)": -0.37, "ωB97M-V": -0.34, "spread": "0.13 eV (43%)"}, "vibrations": "calculated", "desorption": {"log10_rate_constant_per_second": {"r²SCAN+rVV10": ["at once", "at once", "at once"], "rev-vdW-DF2": ["at once", "at once", "at once"], "optB88-vdW": ["at once", "at once", "at once"], "HSE06-D3(BJ)": ["at once", "at once", "at once"], "ωB97M-V": ["at once", "at once", "at once"]}}}, "fastest_reaction_by_r²SCAN+rVV10_at_500_C": {"equation": "GeCl₄ → GeCl₃* + Cl*, opening one of the face's Si–Si bonds", "doubts": ["Some of these results are doubtful; see the notes after them."], "sort": "scission of its Ge–Cl bond", "lengths_at_its_top_Å": {"Ge–Cl, parting": 3.2, "Si–Si, parting": 3.65, "Ge–Si, forming": 3.48, "Cl–Si, forming": 2.21}, "barrier_eV": {"r²SCAN+rVV10": 2.18, "rev-vdW-DF2": 1.91, "optB88-vdW": 1.85, "HSE06-D3(BJ)": 2.24, "spread": "0.39 eV (18%)"}, "top_eV": {"r²SCAN+rVV10": 1.89, "rev-vdW-DF2": 1.64, "optB88-vdW": 1.45, "HSE06-D3(BJ)": 1.87, "spread": "0.44 eV (23%)"}, "reaction_energy_eV": {"r²SCAN+rVV10": 1.25, "rev-vdW-DF2": 1.14, "optB88-vdW": 0.98, "HSE06-D3(BJ)": 1.11, "spread": "0.27 eV (22%)"}, "vibrations": "calculated", "log10_prefactor_per_second_at_500_C": 12.3, "notes_on_the_results": {"doubts": ["By r²SCAN+rVV10 at 500 °C its product mostly falls back, so its rate rests on the assumed further step, and would be higher if that is quicker.", "A stretch of its way has no located saddle, and a higher one may lie there.", "One of its bonds parts where no saddle was located, so its saddle is that of another stage."]}}, "log10_rate_of_the_fastest_reaction_per_site_per_second": {"r²SCAN+rVV10": [-22.6, -21.3, -20.2], "rev-vdW-DF2": [-21.8, -20.6, -19.7], "optB88-vdW": [-20.6, -19.5, -18.7], "HSE06-D3(BJ)": [-21.6, -20.4, -19.5], "spread": [2.0, 1.8, 1.5]}}, "SiO₂": {"cell": "1.45 nm², 101 atoms before the gas, 1×1 k-points and 540 eV", "whole_molecule": {"held_by": "1 hydrogen bond between its Cl and the face's H", "shortest_distances_Å": {"its Cl to the face's H": 2.28}, "bader_charge_of_the_bound_molecule_e": 0.04, "binding_energy_eV": {"r²SCAN+rVV10": -0.61, "rev-vdW-DF2": -0.56, "optB88-vdW": -0.81, "HSE06-D3(BJ)": -0.77, "ωB97M-V": -0.64, "spread": "0.25 eV (41%)"}, "vibrations": "calculated", "desorption": {"log10_prefactor_per_second_at_500_C": 15.5, "log10_rate_constant_per_second": {"r²SCAN+rVV10": [12.2, 12.6, 12.9], "rev-vdW-DF2": [12.6, 13.0, 13.2], "optB88-vdW": [10.7, 11.3, 11.8], "HSE06-D3(BJ)": [11.0, 11.6, 12.0], "ωB97M-V": [12.0, 12.4, 12.8], "spread": [1.9, 1.7, 1.4]}}}, "fastest_reaction_by_r²SCAN+rVV10_at_500_C": {"equation": "O–H* + GeCl₄ → O–GeCl₃* + HCl", "sort": "exchange of its Cl with the face's O–H", "lengths_at_its_top_Å": {"O–H, parting": 0.99, "Ge–Cl, parting": 2.64, "H–Cl, forming": 2.06, "Ge–O, forming": 1.89}, "barrier_eV": {"r²SCAN+rVV10": 0.99, "rev-vdW-DF2": 1.03, "optB88-vdW": 1.16, "HSE06-D3(BJ)": 1.19, "ωB97M-V": 1.14, "spread": "0.20 eV (20%)"}, "top_eV": {"r²SCAN+rVV10": 0.38, "rev-vdW-DF2": 0.47, "optB88-vdW": 0.35, "HSE06-D3(BJ)": 0.41, "ωB97M-V": 0.5, "spread": "0.15 eV (39%)"}, "reaction_energy_with_the_by_product_in_the_gas_eV": {"r²SCAN+rVV10": 0.16, "rev-vdW-DF2": 0.21, "optB88-vdW": 0.1, "HSE06-D3(BJ)": 0.11, "ωB97M-V": 0.09, "spread": "0.12 eV (75%)"}, "desorption_barrier_of_the_by_product_eV": {"r²SCAN+rVV10": 0.38, "rev-vdW-DF2": 0.32, "optB88-vdW": 0.38, "HSE06-D3(BJ)": 0.36, "ωB97M-V": 0.32, "spread": "0.06 eV (16%)"}, "vibrations": "calculated", "log10_prefactor_per_second_at_500_C": 11.5}, "log10_rate_of_the_fastest_reaction_per_site_per_second": {"r²SCAN+rVV10": [-3.1, -2.7, -2.4], "rev-vdW-DF2": [-3.8, -3.3, -3.0], "optB88-vdW": [-2.9, -2.5, -2.2], "HSE06-D3(BJ)": [-3.4, -2.9, -2.6], "ωB97M-V": [-4.0, -3.5, -3.1], "spread": [1.1, 1.0, 0.9]}}}, "comparison": {"about": "These are calculated steps on ideal slabs, and no forecast of whether or where a film grows, even where the methods agree. A rule that we built on such steps called 22 of 50 published cases of selective deposition rightly (44%), where always saying “no selectivity” gets 25. What follows comes from the same states as the rates above. The precursor's uptake is how often an empty site gains it for at least a second. Where the bound molecule stays that long, every collision is assumed to count, less any that a calculated saddle before that state turns back. Otherwise it's the collisions times the chance of its likeliest reaction that leaves its central atom there. It has a range where a product can fall back or carry that atom off, or where the whole molecule, if it ignored its neighbours, would fill most sites but leaves within a second, as the further step that uses that state up takes a second or no time. Where r²SCAN+rVV10 has a by-product leave within that second, its calculated exit is the further step, and gives no range.", "log10_of_the_precursor's_uptake_on_Cl-terminated Si_over_that_on_SiO₂": {"r²SCAN+rVV10": ["-19.5 to -11.2", "-18.6 to -9.6", "-17.8 to -8.4"], "rev-vdW-DF2": ["-18.0 to -8.6", "-17.3 to -7.4", "-16.7 to -6.5"], "optB88-vdW": ["-17.7 to -8.1", "-17.0 to -7.0", "-16.5 to -6.1"], "HSE06-D3(BJ)": ["-18.2 to -10.8", "-17.5 to -9.3", "-16.9 to -8.1"], "spread": [3.1, 2.6, 2.3]}, "at_500_C": "By r²SCAN+rVV10, on Cl-terminated Si the precursor is taken up by reacting (GeCl₄ → GeCl₃* + Cl*, opening one of the face's Si–Si bonds), at under 10^-10 s⁻¹. On Cl-terminated Si part of that reaction's way has no calculated top, so the rate may be too high. On SiO₂ the precursor is taken up by reacting (O–H* + GeCl₄ → O–GeCl₃* + HCl), at about 10^-3 s⁻¹. On SiO₂ part of that reaction's way has no calculated top, so the rate may be too high. Its calculated uptake is at least tenfold faster on SiO₂ by all 4 methods."}, "run_times": {"about": "Measured hours of all the calculations that this pair draws on, most of which other records share. A card is a GPU.", "programs": ["dft", "dft", "PET-MAD-S 1.6.0", "simple-dftd3 1.7"], "r²SCAN+rVV10": {"core_hours": 152.51}, "rev-vdW-DF2": {"core_hours": 4.03}, "optB88-vdW": {"core_hours": 4.02}, "HSE06-D3(BJ)": {"core_hours": 35.57, "card_hours": 0.01}, "ωB97M-V": {"core_hours": 42.15, "card_hours": 0.02}, "searches, and other runs": {"core_hours": 55.76, "card_hours": 0.07}}}